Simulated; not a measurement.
{"formula": "Rb3Ca2Br7", "space_group": "I4/mmm", "property": "band gap", "method": {"name": "HSE06, without phonons or spin–orbit coupling, but for the values that name the coupling", "program": "dft"}, "notes": ["Coordinates of k are in the reciprocal axes of the conventional cell."], "structure": {"cell": {"a": 5.605, "c": 28.167}, "sites": [["Rb", "2a", 0, 0, 0], ["Rb", "4e", 0, 0, 0.1803], ["Ca", "4e", 0, 0, 0.3985], ["Br", "2b", 0, 0, 0.5], ["Br", "4e", 0, 0, 0.2988], ["Br", "8g", 0, 0.5, 0.0964]], "relaxed_in": "r²SCAN+rVV10", "starting_structure": "a calculated one, made by putting other elements into a structure from the Materials Project or the Crystallography Open Database and relaxing it with the learned potential PET-OMat"}, "values": {"band_gap_eV": 5.33, "gap_type": "indirect", "valence_top_at": "zone-boundary point k = (0.5, 0.5, 0)", "conduction_bottom_at": "Γ", "least_direct_gap_eV": 5.56, "least_direct_gap_at": "Γ", "band_gap_with_spin_orbit_eV": 5.27}, "ground_state": {"method": "r²SCAN+rVV10", "program": "dft", "energy_above_hull_meV_per_atom": 35, "band_gap_eV": 4.76, "magnetic_order": "none"}, "notes_on_the_results": {"notes": ["The gap with spin–orbit coupling is HSE06's, less the 0.06 eV that the coupling takes from the gap in r²SCAN on this structure."], "on_the_method": {"known_error": "In our tests on ten ionic halides to which it gave 4 to 6 eV, HSE06 was 1.1 to 2.6 eV narrower than the measured band gap."}}, "run_times": {"this_property": ["HSE06 single point with band energies (12 atoms, 25 k-points, bands at 4 k-points): 18 s on 16 vCPUs (Intel Xeon).", "r²SCAN single point, 2 runs (12 atoms): 10 s (25 k-points) and 14 s (100 k-points) on 4 vCPUs (Intel Xeon).", "r²SCAN single point with band energies, 2 runs (12 atoms, 25 k-points): 10 s (bands at 7 k-points) and 26 s (bands at 30 k-points) on 4 vCPUs (Intel Xeon).", "r²SCAN+SOC single point with band energies (12 atoms, 25 k-points, with a search for the band edges over many further k-points): 24 s on 16 vCPUs (Intel Xeon).", "Together these used 15 vCPU-minutes.", "Of these, the runs added for a study of the band edges with spin–orbit coupling (methods run: r²SCAN, r²SCAN+SOC) used 10 vCPU-minutes.", "A calculation may also rest on runs that weren't added for it."]}}